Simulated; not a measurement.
{"formula": "Ca3Ta2O8", "space_group": "I4_1/a", "property": "band gap under pressure", "method": {"name": "r²SCAN, from cells of slightly less and more volume with the shape and atoms relaxed, at 0 K", "program": "dft", "known_error": "In our tests of r²SCAN on nine mostly stiff crystals without moments, the gap's dE/d ln V was on average 1.0 eV from the measured one and its dE/dP 7 meV per GPa, though a soft crystal's error per GPa can be many times that."}, "notes": ["The slopes leave out spin–orbit coupling, which can change them.", "The remaining notes are on the crystal's structure and ground state.", "In a wide-gap oxide of Ti, V, Nb, Ta, Mo or W, the gap in r²SCAN is typically 0 to 15% below the measured edge of absorption, by our tests."], "caution": "The crystal's structure or ground state is in some doubt; see the notes after the results.", "structure": {"origin_choice": 2, "cell": {"a": 11.668, "c": 10.036}, "sites": [["Ca", "4a", 0, 0.25, 0.125], ["Ca", "4b", 0, 0.25, 0.625], ["Ca", "16f", 0.128, 0.0488, 0.4001], ["Ta", "16f", 0.0806, 0.0565, 0.8742], ["O", "16f", 0.0397, 0.4019, 0.0099], ["O", "16f", 0.0393, 0.4375, 0.7452], ["O", "16f", 0.0546, 0.3869, 0.4437], ["O", "16f", 0.187, 0.4616, 0.2295]], "relaxed_in": "r²SCAN", "starting_structure": "a calculated one from the Materials Project"}, "values": {"gap_slope_with_pressure_meV_per_GPa": 19.3, "gap_slope_with_log_volume_eV": -2.51, "least_direct_gap_slope_with_log_volume_eV": -2.66, "hydrostatic_bulk_modulus_GPa": 130}, "ground_state": {"method": "r²SCAN", "program": "dft", "energy_above_hull_meV_per_atom": 25, "band_gap_eV": 4.75, "band_gap_with_spin_orbit_eV": 4.71, "magnetic_order": "none"}, "notes_on_the_results": {"notes": ["With 2% less and more volume (steps of 0.02 in ln V), and the shape and atoms relaxed, the pressure changes by +2.74 and −2.47 GPa, which is a bulk modulus of 130 GPa. Each 1% of volume changes a by 0.34% and c by 0.32%.", "The r²SCAN gap changes by +48 meV when squeezed and by −53 meV when stretched, so dE/d ln V is −2.51 eV and dE/dP is 19.3 meV per GPa.", "The least direct gap changes by +54 meV when squeezed and by −53 meV when stretched, so its dE/d ln V is −2.66 eV and its dE/dP is 20.4 meV per GPa.", "The remaining notes are on the crystal's structure and ground state.", "Learned potentials relaxed some other structures of this formula and put them higher, and DFT didn't calculate them, so one may still be lower."]}, "run_times": {"this_property": ["r²SCAN relaxation in a fixed cell, 5 runs (52 atoms, 4×4×4 k-mesh): from 38 s (3 steps) to 65 s (6 steps) on 16 vCPUs (AMD EPYC), summing to 4.0 min.", "r²SCAN single point with band energies, 3 runs (52 atoms, 3×3×3 k-mesh, bands at 31 k-points): 28 to 37 s each on 16 vCPUs (AMD EPYC), summing to 99 s.", "Together these used 91 vCPU-minutes."]}}